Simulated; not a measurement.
{"formula": "LaCu5In7", "space_group": "Imm2", "property": "relaxed structure and formation energy", "method": {"name": "r²SCAN", "program": "dft", "known_error": "On alloys and other crystals with few anions or none in our tests, it missed measured formation enthalpies by 0.05 eV per atom and volumes by 1.5% on average. Its competing phases and elements may have used any of our builds. Put on one zero, their energies agreed within 0.13 meV per atom in nine of ten, but about one magnetic run in fifty ended in another state."}, "notes": ["A learned potential took the relaxation's first steps, and DFT finished it. No distortion of lower symmetry was looked for, except any that an order of spins or orbitals brings, so the crystal may be unstable against one.", "The hull is built from a list of measured and predicted phases of these elements, in the same method. Most of those were relaxed by a learned potential and then loosely by DFT, which in a few left the potential's cell as it was.", "In our tests the cohesive energies of 22 transition metals missed by 0.4 eV per atom on average, and a compound carries its elements' errors in proportion.", "The states at the Fermi level are averaged over about 0.1 eV.", "A label such as Cu1 counts that element's sites, in the structure's order.", "The formation energy is relative to double hcp La, fcc Cu and tetragonal In.", "Our list of phases has no other structure of this formula, so none was compared."], "structure": {"cell": {"a": 5.588, "b": 9.461, "c": 9.412}, "sites": [["La", "2a", 0, 0, 0], ["Cu", "2b", 0, 0.5, 0.2688], ["Cu", "8e", 0.2423, 0.2427, 0.7502], ["In", "2a", 0, 0, 0.3462], ["In", "2a", 0, 0, 0.6609], ["In", "2b", 0, 0.5, 0.7303], ["In", "4d", 0, 0.299, 0.4874], ["In", "4d", 0, 0.3425, 0.0154]], "relaxed_in": "r²SCAN", "before_relaxation": {"source": "a guess, made by putting other elements into a known structure and scaling its cell", "space_group": "Imm2", "cell": {"a": 5.508, "b": 9.57, "c": 9.6}, "sites": [["La", "2a", 0, 0, 0], ["Cu", "2b", 0, 0.5, 0.2729], ["Cu", "8e", 0.245, 0.2422, 0.7491], ["In", "2a", 0, 0, 0.3447], ["In", "2a", 0, 0, 0.666], ["In", "2b", 0, 0.5, 0.7242], ["In", "4d", 0, 0.3018, 0.4872], ["In", "4d", 0, 0.3422, 0.0133]]}}, "values": {"formation_energy_eV_per_atom": -0.171, "energy_above_hull_meV_per_atom": 55, "cohesive_energy_eV_per_atom": 3.26, "band_gap_eV": 0.0, "states_at_fermi_level_per_eV_per_atom": 0.29, "unenhanced_sommerfeld_coefficient_mJ_per_K2_per_mol_of_atoms": 0.68, "density_g_per_cm3": 8.41, "volume_Å3_per_atom": 19.14, "magnetic_order": "none", "dimensions_of_bonding": 3, "is_polar": true, "nearest_neighbours_Å": {"Cu–In": 2.69, "Cu–Cu": 2.71, "In–In": 2.96, "La–In": 3.19}, "neighbours": {"La": "10 In at 3.19 to 3.54 Å and 10 Cu (2 at 3.54, 4 at 3.55 and 4 at 3.68 Å)", "Cu1": "4 Cu at 2.72 Å, 6 In (2 at 2.80, 2 at 2.81 and 2 at 2.97 Å) and 2 La at 3.54 Å [distorted icosahedron]", "Cu2": "7 In at 2.69 to 2.99 Å, 3 Cu (1 at 2.71, 1 at 2.72 and 1 at 2.88 Å) and 2 La at 3.55 and 3.68 Å [icosahedron]", "In1": "9 In (5 at 2.96 to 3.13 and 4 at 3.54 Å), 4 Cu at 2.97 Å and 1 La at 3.26 Å", "In2": "6 Cu (4 at 2.79 and 2 at 2.97 Å), 7 In (1 at 2.96, 2 at 3.27 and 4 at 3.45 Å) and 1 La at 3.19 Å", "In3": "4 Cu at 2.79 Å, 6 In (2 at 2.97, 2 at 3.00 and 2 at 3.07 Å) and 2 La at 3.54 Å [distorted icosahedron]", "In4": "5 Cu (2 at 2.69, 1 at 2.80 and 2 at 2.87 Å), 5 In at 2.97 to 3.27 Å and 2 La at 3.38 Å", "In5": "5 Cu (2 at 2.76, 1 at 2.81 and 2 at 2.99 Å), 8 In at 2.98 to 3.54 Å and 1 La at 3.24 Å"}, "lowest_mixture_of_other_formulas": [{"formula": "CuIn", "space_group": "P6/mmm", "share_of_atoms": 0.615, "formation_energy_eV_per_atom": -0.061, "structure_is_from": "Alexandria"}, {"formula": "LaCuIn3", "space_group": "I4mm", "share_of_atoms": 0.385, "formation_energy_eV_per_atom": -0.489, "structure_is_by_analogy": true}], "energy_above_that_mixture_meV_per_atom": 55}, "notes_on_the_results": {"notes": ["No lower state came from starting with parallel spins."]}, "run_times": {"relaxation_and_ground_state": ["The learned potential PET-MAD, first guess at the structure, which DFT may not use (13 atoms): 10 s on 4 vCPUs (AMD EPYC).", "r²SCAN single point, 4 runs (13 atoms): from 15 s (45 k-points, spin-polarised) to 38 s (144 k-points, spin-polarised, light settings) on 4 vCPUs (AMD EPYC), summing to 96 s.", "r²SCAN single point (13 atoms, 360 k-points): 16 s on 16 vCPUs (AMD EPYC).", "r²SCAN relaxation, 2 runs (13 atoms): 22 s (160 k-points, 5 steps) and 25 s (360 k-points, 4 steps) on 16 vCPUs (AMD EPYC).", "r²SCAN single point with band energies (13 atoms, 180 k-points, bands at 145 k-points): 19 s on 16 vCPUs (AMD EPYC).", "Together these used 29 vCPU-minutes."]}}